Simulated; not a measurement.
{"formula": "SmPS4", "space_group": "I4_1/acd", "property": "Bader charges", "method": {"name": "r²SCAN, with Bader's analysis of the density", "program": "our DFT code", "known_error": "In our tests on ten compounds of lanthanides with 4f in the core, our DFT code's charge on the lanthanide was 0.03 to 0.08 e higher than VASP's, and no other element's differed by more."}, "notes": ["A Bader charge is not an oxidation state: in a salt it's usually smaller, and in an alloy it also counts how the atoms share the space.", "Our own script averages the atoms' charges, and gives any maximum of the density on a bond between two like atoms of a non-metal or metalloid to those atoms.", "The remaining notes are on the crystal's structure and ground state.", "Sm is calculated as trivalent, with its 4f electrons held in the core, so their moment and levels are left out. Its PAW file is pslibrary's, regenerated with an added f projector that was set by agreement with VASP.", "Sm's empty 4f level may really lie below the conduction band, and narrow the gap.", "The gap in r²SCAN is usually too narrow, unless a real 4f level lies inside it."], "caution": "The crystal's structure or ground state is in some doubt; see the notes after the results.", "values": {"mean_charges_e": {"Sm": 2.01, "P": 1.66, "S": -0.92}, "mean_basin_volumes_Å3": {"Sm": 18.0, "P": 9.9, "S": 28.5}}, "structure": {"origin_choice": 2, "cell": {"a": 10.862, "c": 19.283}, "sites": [["Sm", "8a", 0, 0.25, 0.375], ["Sm", "8b", 0, 0.25, 0.125], ["P", "16e", 0.0377, 0, 0.25], ["S", "32g", 0.0666, 0.0027, 0.8378], ["S", "32g", 0.0906, 0.1131, 0.0024]], "relaxed_in": "r²SCAN", "starting_structure": "a measured one from the Crystallography Open Database"}, "ground_state": {"method": "r²SCAN", "program": "our DFT code", "energy_above_hull_meV_per_atom": 0, "magnetic_order_without_4f_moments": "none"}, "notes_on_the_results": {"notes": ["The remaining notes are on the crystal's structure and ground state.", "The crystal's relaxation moved far from the starting structure.", "Learned potentials relaxed some other structures of this formula and put them higher, and DFT didn't calculate them, so one may still be lower."]}, "run_times": {"this_property": ["Our DFT code, r²SCAN single point with Bader charges (48 atoms, 32 k-points): 38 s on 16 vCPUs (AMD EPYC)."]}}